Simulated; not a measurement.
{"formula": "FrBiMnCl6", "space_group": "P312", "property": "refractive index and optical absorption", "method": {"name": "r²SCAN+U+rVV10 by independent particles, moved to HSE06's gap, without excitons, local fields, phonons or spin–orbit coupling", "program": "dft", "known_error": "We have no test on magnets, and in our tests on 54 other crystals with direct gaps over 1.2 eV, it missed the refractive index measured below the gap by 3% on average."}, "notes": ["In a magnet one shift for all transitions is crude, and those within an ion's own shell, which colour many such crystals, are missing. If p, d or f levels of Bi form a band edge, spin–orbit coupling mixes them, which can brighten a weak or forbidden transition, though not one that parity forbids, and can shrink the spread between polarisations.", "Spin–orbit coupling, which is left out, narrows the band gap by an estimated 1.07 eV, and may move the onsets by as much.", "The onsets share the error of HSE06's gap. In our tests on 44 magnetic insulators of 3d metals, HSE06 missed the measured gap, mostly an edge of absorption, by 0.7 eV on average, and was usually too wide.", "Coordinates of k are in the reciprocal axes of the conventional cell.", "The remaining notes are on the crystal's structure and ground state.", "Nearly all the compounds of Fr from which the hull is built are copies of like elements' compounds, so a missing competing phase is likelier than usual.", "In our tests on five chlorides and bromides, the gap in r²SCAN with a U was up to 1.5 eV too narrow.", "With spin–orbit coupling a gap in r²SCAN+U+rVV10 is usually too narrow, so it needn't be nearer the real one than the gap without.", "r²SCAN+U+rVV10 can choose the wrong magnetic order, or give one to a crystal that really has none."], "caution": "The crystal's structure or ground state is in some doubt; see the notes after the results.", "structure": {"cell": {"a": 6.839, "c": 7.824}, "sites": [["Fr", "1a", 0, 0, 0], ["Bi", "1d", "1/3", "2/3", 0.5], ["Mn", "1f", "2/3", "1/3", 0.5], ["Cl", "6l", 0.3822, 0.0188, 0.3073]], "relaxed_in": "r²SCAN+U+rVV10 (U = 1.7 eV on Mn)", "starting_structure": "a guess, made by putting other elements into another crystal's structure, with its cell estimated from like compounds, by learned potentials and a fit to DFT's volumes"}, "values": {"refractive_index_at_long_wavelengths": 1.77, "electronic_permittivity": 3.15, "refractive_index_at_589_nm": 1.82, "refractive_index_at_589_nm_by_polarisation": {"across c": 1.83, "along c": 1.8}, "birefringence_at_long_wavelengths": 0.027, "birefringence_at_589_nm": 0.033, "abbe_number": 25, "onset_of_direct_absorption_at_1_per_μm_eV": 4.84, "onset_above_band_gap_eV": 0.08, "onset_of_direct_absorption_at_10_per_μm_eV": 5.27, "direct_absorption_at_589_nm_per_μm": 0, "efficiency_of_an_ideal_solar_cell_0.5_μm_thick_by_direct_absorption_percent": 0.0}, "ground_state": {"method": "r²SCAN+U+rVV10", "program": "dft", "energy_above_hull_meV_per_atom": 38, "magnetic_order": "ferromagnetic", "kind_of_order_is_decided_in_this_method": false}, "notes_on_the_results": {"notes": ["Every transition is moved up by 0.71 eV, which makes the least direct gap 4.82 eV, as in HSE06. The band gap in HSE06 is 4.76 eV, and without phonons nothing is absorbed between the two.", "The transition across r²SCAN+U+rVV10's least direct gap, at a point near k = (0, 0, 0.4), is weak: its Kane energy 2|p|²/m is 0.67 eV, as a mean over polarisations (1.0 across c and 0.00 along c). The first transition at that point whose mean Kane energy is 1 eV or more lies 0.29 eV higher.", "Some polarisation reaches 1 per μm at 4.83 eV, and at 5.06 eV all of them do, a spread of 0.24 eV. By axis, it is first reached at 4.83 eV across c and 5.06 eV along c.", "Up to 12 eV, the mean ε₂, smoothed by 0.1 eV, has peaks of 5.3 at 5.6 eV, 4.6 at 6.6 eV, 1.8 at 8.7 eV and 2.2 at 9.8 eV.", "The remaining notes are on the crystal's structure and ground state.", "The magnetic order is undecided, since the lowest states are too close to rank with confidence.", "The gap depends on the order: in r²SCAN+U+rVV10 and on the same k-points, another state, with opposed spins and no net moment, has a gap that is 0.07 eV wider."]}, "run_times": {"this_property": ["HSE06 single point with band energies (9 atoms, 3×3×3 k-mesh, bands at 7 k-points, spin-polarised): 49 s on 16 vCPUs (AMD EPYC).", "r²SCAN+U+rVV10 single point with independent-particle optics, 2 runs (9 atoms, 180 k-points, spin-polarised): 38 s (1 k-point for the optics, 31 empty bands) and 3.9 min (60 empty bands, k·p interpolation between the k-points) on 16 vCPUs (AMD EPYC).", "Together these used 85 vCPU-minutes."]}}